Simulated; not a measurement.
{"subject": "Diffusion of one W adatom on Nb(100)", "series": ["Adatoms on Nb(100), in which the adatom changes", "W adatoms on metals' bcc (100) faces, in which the substrate's metal changes"], "substrate": "The cell has Nb₉₆ and one adatom, in 13.17 × 13.17 Å at 90°, and is 23.7 Å high. It was cut from the bcc crystal (a = 3.294 Å in r²SCAN+rVV10), and its lowest 32 atoms are held. The clean slab was relaxed in each semilocal method, also from one random shake, which found nothing lower by over 0.02 eV. No other reconstruction was tried, whatever the real face does.", "method": {"r²SCAN+rVV10": "Plane-wave PAW in the DFT code, with a cutoff of 450 eV (the middle of a smooth one), 3 × 3 k-points centred on Γ, Gaussian smearing of 0.15 eV extrapolated to zero, and a dipole correction. Spin is collinear, with a free moment. Each site and saddle is converged to 0.03 eV/Å on DFT's own forces, and each saddle's DFT curvature along its path is negative or nearly zero, unless a doubt says otherwise. Forces had an SCF tolerance of 1e-6 eV an atom, which is looser than the default. Each energy had the default, and the program's search for lower electronic states.", "PBEsol": "Converged in the same way at its own lattice constant (-0.7%), with a cutoff of 420 eV. Its points began at r²SCAN+rVV10's, and it had no search of its own for other sites or paths.", "RPBE": "Converged in the same way at its own lattice constant (+1.1%), with a cutoff of 420 eV. Its points began at r²SCAN+rVV10's, and it had no search of its own for other sites or paths.", "search": "The learned potential PET-MAD-S v1.6.0 and then PET-OMat-S v1.0.0, corrected to this case's 26 r²SCAN+rVV10 points, proposed the structures. From 5 unlike places it found 2 sites and traced 1 path between sites, and 2 exchanges with one surface atom, of which DFT followed the lowest if it came within about 0.6 eV of the hops. Every energy here is DFT's, but which sites a saddle joins, and the stability of each point in other directions, rest on that corrected potential.", "left_out": "The energies have no zero-point or thermal part, and no spin–orbit coupling. The cell is neutral, and the surface has no defects but those named."}, "known_errors": ["Against 87 measured barriers on flat faces, mostly of metals, r²SCAN+rVV10's median error is 26% (0.08 eV), more often too high than too low, which misses our mark of 20%. Between cases that share an adatom or a substrate and differ by over 0.1 eV, it has the right order in 169 of 186 pairs, with a mean error of 47% of the mean difference. The measurements have errors too, and those of different laboratories sometimes differ severalfold. On the 67 that all three have, the median errors are 25% in r²SCAN+rVV10, 26% in PBEsol and 19% in RPBE.", "Against 26 measured adsorption energies of metal atoms, nearly all on metals, r²SCAN+rVV10's median error is 26% (0.53 eV; always guessing the measured median gives 15%), and it binds too strongly in 21. That misses our mark of 10%.", "A harder search from other starts, begun on another potential, was made for 24 random cases of this sort. It changed none of 31 barriers by over 0.03 eV, and 2 more had a value in only one of the searches. Rearranged structures are only met by chance, and it met one over 0.1 eV below the usual search's lowest in 1 of those cases. In one its lowest site was 1.6 eV (20%) higher.", "In 15 random cases on flat metals, two more layers with a finer k-mesh and more vacuum changed barriers by a mean of 0.01 eV (2% of their mean size) and at most 0.03 eV, and adsorption energies by a mean of 0.04 eV (1% or less of their mean size) and at most 0.14 eV. In 1 case the larger cell gave no barrier. In one more the two cells' lowest sites were unlike structures, 2.8 eV apart.", "In 11 random cases on flat metals, a wider cell changed barriers by a mean of 0.01 eV (3% of their mean size) and at most 0.07 eV, and adsorption energies by a mean of 0.04 eV (1% of their mean size) and at most 0.11 eV. In one more the two cells' lowest sites were unlike structures, 1.1 eV apart."], "meanings": "An adsorption energy is from the clean slab and the free atom, and is negative where the atom binds. A barrier for hopping is the highest saddle on the lowest route that was found from the adatom's lowest site to a copy of it, less that site's energy. A structure counts as rearranged, and not as a site, if an atom of the slab has left its place, or if the adatom lies over 2 Å below where it would touch the slab from above (by covalent radii). In an exchange the adatom takes a surface atom's place, and that atom becomes the adatom. Its barrier also counts from the lowest site.", "doubts": ["Some of these results are doubtful; see the notes after them."], "energies_eV": {"barrier for hopping, in the easiest direction": {"r²SCAN+rVV10": 1.317, "PBEsol": 1.395, "RPBE": 1.39}, "barrier for exchange with a surface atom": {"r²SCAN+rVV10": 1.823, "PBEsol": 1.836, "RPBE": 1.867}, "adsorption energy": {"r²SCAN+rVV10": -7.42, "PBEsol": -8.402, "RPBE": -6.997}}, "agreement_between_methods": ["The barrier for hopping spans 0.078 eV among these 3 methods, or 6% of their mean size.", "The adsorption energy spans 1.405 eV among these 3 methods, or 18% of their mean size.", "Of the easiest hop and exchange, the easiest hop is lower in r²SCAN+rVV10, PBEsol and RPBE.", "They agree on the sign of each energy that more than one of them gives."], "rates_per_second": {"about": "At 25, 100, 250 and 400 °C, for crossing one copy of that saddle from the site that its barrier counts from, by transition-state theory with no tunnelling or recrossing. Every method takes r²SCAN+rVV10's prefactors, which treat the adatom alone, on a held slab, as a quantum harmonic oscillator. The prefactors haven't been checked against measurements, and an error of 0.1 eV in a barrier changes a rate 49-fold at 25 °C and 5.6-fold at 400 °C.", "hopping, in the easiest direction": {"prefactor": "3.4e12, 3.4e12, 3.3e12, 3.3e12 (from vibrations of 3.2, 3.2 and 4.7 THz at the site, and 3.4 and 4.3 THz across the saddle)", "r²SCAN+rVV10": "1.8e-10, 5.5e-6, 6.9e-1, 4.6e2", "PBEsol": "8.9e-12, 4.8e-7, 1.2e-1, 1.2e2", "RPBE": "1.1e-11, 5.7e-7, 1.4e-1, 1.3e2", "fastest_over_slowest": "21, 11, 5.6, 3.8"}, "exchange with a surface atom": {"prefactor": "3.4e12, 3.4e12, 3.3e12, 3.3e12 (assumed to be that for hopping in the easiest direction, so these rates may be tenfold off or more)", "r²SCAN+rVV10": "5.2e-19, 8.0e-13, 9.2e-6, 7.5e-2", "PBEsol": "3.1e-19, 5.4e-13, 6.9e-6, 6.0e-2", "RPBE": "9.3e-20, 2.0e-13, 3.5e-6, 3.5e-2", "fastest_over_slowest": "5.5, 3.9, 2.7, 2.1"}}, "routes_in_r²SCAN+rVV10": {"barrier for hopping, in the easiest direction": "Routes of this height span the whole plane. On the corrected potential one of them has 1 move, of 3.3 Å, and advances by (0.0, 3.3) Å.", "barrier for exchange with a surface atom": "On the corrected potential the Nb atom that is pushed out ends 4.5 Å from where the adatom was."}, "sites_and_saddles_in_r²SCAN+rVV10": {"lowest site": {"place": "a fourfold hollow", "nearest_neighbours_A": "4 Nb at 2.55, 1 Nb at 3.05", "height_over_the_clean_slab's_outermost_atom_A": 1.5, "most_displaced_atom_of_the_slab": "Nb, by 0.23 Å", "adatom's_Bader_charge_e": -0.85, "adatom's_Hirshfeld_moment_muB": 0.0, "change_in_the_work_function_eV": 0.0, "atoms_around_the_adatom_A": "W 0.00 0.00 0.00; Nb -1.54 1.54 -1.33; Nb 1.54 -1.54 -1.33; Nb -1.54 -1.54 -1.33; Nb 1.54 1.54 -1.33; Nb 0.00 0.00 -3.05"}, "saddle of the hop": {"energy_over_the_lowest_site_eV": 1.317, "place": "0.3 Å from a bridge", "nearest_neighbours_A": "2 Nb at 2.35, 1 Nb at 2.70", "height_over_the_clean_slab's_outermost_atom_A": 1.03, "most_displaced_atom_of_the_slab": "Nb, by 0.61 Å", "adatom's_Bader_charge_e": -0.84, "adatom's_Hirshfeld_moment_muB": 0.14, "cell's_moment_muB": 0.28, "change_in_the_work_function_eV": 0.19, "adatom's_rough_share_of_the_motion_along_the_path": 0.77, "atoms_around_the_adatom_A": "W 0.00 0.00 0.00; Nb 2.20 0.32 -0.77; Nb -2.20 0.32 -0.77; Nb 0.00 -1.24 -2.40; Nb 0.00 1.89 -2.28; Nb -1.58 -2.74 -0.93; Nb 1.58 -2.74 -0.93; Nb -1.65 3.51 -0.98; Nb 1.65 3.51 -0.98"}, "saddle of the exchange": {"energy_over_the_lowest_site_eV": 1.823, "nearest_neighbours_A": "1 Nb at 2.48, 1 Nb at 2.49, 1 Nb at 2.59, 1 Nb at 2.72", "height_over_the_clean_slab's_outermost_atom_A": 0.58, "most_displaced_atom_of_the_slab": "Nb, by 1.32 Å, with its neighbours 1 Nb at 2.54, 1 W at 2.59, 1 Nb at 2.61, 1 Nb at 2.90, 1 Nb at 2.95 Å", "adatom's_Bader_charge_e": -0.89, "adatom's_Hirshfeld_moment_muB": 0.0, "change_in_the_work_function_eV": 0.23, "adatom's_rough_share_of_the_motion_along_the_path": 0.58, "atoms_around_the_adatom_A": "W 0.00 0.00 0.00; Nb 0.54 0.86 -2.26; Nb 2.36 -0.71 -0.37; Nb -2.20 -1.35 0.04; Nb -1.12 2.43 -0.46; Nb 0.36 -2.31 -1.85; Nb 1.96 2.30 -0.51; Nb -2.73 0.71 -1.92; Nb -1.18 -0.83 -3.70"}, "end of the exchange": {"nearest_neighbours_A": "1 Nb at 2.55, 1 Nb at 2.66, 2 Nb at 2.74, 1 Nb at 2.80", "height_over_the_clean_slab's_outermost_atom_A": -0.03, "most_displaced_atom_of_the_slab": "Nb, by 2.66 Å, with its neighbours 1 W at 2.55, 1 Nb at 2.59, 1 Nb at 2.60, 1 Nb at 2.67, 1 Nb at 3.08 Å", "place": "in the place of the atom that it pushed out", "adatom's_Bader_charge_e": -0.75, "adatom's_Hirshfeld_moment_muB": 0.0, "change_in_the_work_function_eV": -0.03, "atoms_around_the_adatom_A": "W 0.00 0.00 0.00; Nb -1.44 1.44 1.55; Nb -1.54 1.54 -1.53; Nb -1.54 -1.75 -1.43; Nb 1.75 1.54 -1.43; Nb 1.72 -1.72 -1.38; Nb -3.07 -0.05 0.19; Nb 0.05 3.07 0.19; Nb 0.11 -0.11 -3.10; Nb 3.35 -0.05 0.05; Nb 0.05 -3.35 0.05"}}, "clean_surface": {"work_function_eV": {"r²SCAN+rVV10": 3.64, "PBEsol": 3.66, "RPBE": 3.39}, "top_layer's_d_band_centre_from_the_Fermi_level_eV": {"r²SCAN+rVV10": {"Nb": 0.66}}}, "free_atom": {"moment_muB": {"r²SCAN+rVV10": 6.0, "PBEsol": 6.0, "RPBE": 6.0}, "note": "Each is that method's lowest state, while the real atom has 4 unpaired electrons (by ASE's table)."}, "notes_on_the_results": {"doubts": ["For the saddle of the hop, the program warned in r²SCAN+rVV10 that it couldn't confirm the electronic state as the lowest."]}, "run_times": ["r²SCAN+rVV10 relaxation of a bulk metal in the DFT code (1 atoms): 10 s on 8 vCPUs (AMD EPYC).", "r²SCAN+rVV10 relaxation of a clean slab (96 atoms): 1,505 s on 16 vCPUs (AMD EPYC).", "search for sites and paths on the learned potential PET-MAD-S v1.6.0 (97 atoms): 235 s on 8 vCPUs (AMD EPYC).", "r²SCAN+rVV10 single points that steer the search in the DFT code, 3 runs (97 atoms): 23 to 48 s each on one H100.", "search for sites and paths on the learned potential PET-OMat-S v1.0.0, corrected to the DFT points so far, 3 runs (97 atoms): 177 to 263 s each on 8 vCPUs (AMD EPYC, Intel Xeon).", "r²SCAN+rVV10 points that settle a minimum, and its search for lower states, in the DFT code, 2 runs (97 atoms): 87 to 100 s each on one H100.", "r²SCAN+rVV10 points that settle a saddle, and its search for lower states, in the DFT code, 3 runs (97 atoms): 184 to 246 s each on one H100.", "r²SCAN+rVV10 single point of a clean slab, with the search for lower states, in the DFT code (96 atoms): 2,869 s on 16 vCPUs (Intel Xeon).", "r²SCAN+rVV10 states of a free atom in the DFT code (1 atoms): 31 s on 8 vCPUs (AMD EPYC).", "r²SCAN+rVV10 single points for the adatom's vibrations in the DFT code, 2 runs (97 atoms): 36 to 79 s each on one H100.", "PBEsol relaxation of a bulk metal in the DFT code (1 atoms): 8 s on 8 vCPUs (AMD EPYC).", "PBEsol relaxation of a clean slab, 2 runs (96 atoms): 76 to 498 s each on 16 vCPUs (Intel Xeon).", "PBEsol single point of a clean slab, with the search for lower states, in the DFT code (96 atoms): 527 s on 16 vCPUs (Intel Xeon).", "PBEsol states of a free atom in the DFT code (1 atoms): 13 s on 8 vCPUs (AMD EPYC).", "PBEsol points that settle a minimum, and its search for lower states, in the DFT code (97 atoms): 53 s on one H100.", "PBEsol points that settle a saddle, and its search for lower states, in the DFT code, 2 runs (97 atoms): 63 to 79 s each on one H100.", "RPBE relaxation of a bulk metal in the DFT code (1 atoms): 8 s on 8 vCPUs (AMD EPYC).", "RPBE relaxation of a clean slab, 2 runs (96 atoms): 34 to 669 s each on 16 vCPUs (AMD EPYC).", "RPBE single point of a clean slab, with the search for lower states, in the DFT code (96 atoms): 440 s on 16 vCPUs (AMD EPYC).", "RPBE states of a free atom in the DFT code (1 atoms): 13 s on 8 vCPUs (AMD EPYC).", "RPBE points that settle a minimum, and its search for lower states, in the DFT code (97 atoms): 35 s on one H100.", "RPBE points that settle a saddle, and its search for lower states, in the DFT code, 2 runs (97 atoms): 88 to 93 s each on one H100."]}